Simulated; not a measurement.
{"formula": "Na4Fe2(PO4)3", "space_group": "R-3c", "property": "electric field gradients and quadrupole couplings", "method": {"name": "r²SCAN+U (U = 2.5 eV on Fe)", "program": "dft", "known_error": "In our tests on 74 crystals, none a known magnet or with a U, 83 quadrupole couplings lay typically 10% from the measured ones, but small ones can be far off, and in four salts with nearly degenerate d orbitals Fe's Mössbauer splittings were mostly 1.6 to 3 times too large."}, "notes": ["The gradients are for atoms at rest. Vzz is the tensor's principal value of largest size. A coupling is the size of eQVzz/h, for the isotope's tabulated quadrupole moment Q (Stone, IAEA, INDC(NDS)-0833, 2021). A site's number counts its element's sites in the structure's order.", "The gradients are those of the magnetic state, whose order, uneven filling of the orbitals or slight distortion can give a site a gradient or an asymmetry that the structure's symmetry forbids. Where it makes a site's atoms differ, the largest is given. An NQR line leaves out the hyperfine field of that order, which would split it.", "The remaining notes are on the crystal's structure and ground state.", "In our tests on oxides, the gap in r²SCAN with a U missed measured ones by 0.5 eV on average, and was about as often too wide as too narrow.", "r²SCAN+U can choose the wrong magnetic order, or give one to a crystal that really has none."], "caution": "The crystal's structure or ground state is in some doubt; see the notes after the results.", "structure": {"cell": {"a": 8.972, "c": 21.062}, "sites": [["Na", "6b", 0, 0, 0], ["Na", "18e", 0.3647, 0, 0.25], ["Fe", "12c", 0, 0, 0.1489], ["P", "18e", 0.7011, 0, 0.25], ["O", "36f", 0.0101, 0.2061, 0.6903], ["O", "36f", 0.016, 0.1873, 0.4172]], "relaxed_in": "r²SCAN+U (U = 2.5 eV on Fe)", "starting_structure": "a measured one from the Crystallography Open Database"}, "values": {"sites": {"Na1": {"Vzz_1e21_V_per_m2": -1.11, "asymmetry": 0.0, "Vzz_axis": "along c", "isotope": "23Na", "quadrupole_coupling_size_MHz": 2.78, "highest_NQR_line_MHz": 1.39}, "Na2": {"Vzz_1e21_V_per_m2": -1.04, "asymmetry": 0.1, "Vzz_axis": "at 64° to its shortest bond (to O)", "isotope": "23Na", "quadrupole_coupling_size_MHz": 2.61, "highest_NQR_line_MHz": 1.31}, "Fe": {"Vzz_1e21_V_per_m2": -8.43, "asymmetry": 0.0}, "P": {"Vzz_1e21_V_per_m2": 0.7, "asymmetry": 0.18}, "O1": {"Vzz_1e21_V_per_m2": 9.4, "asymmetry": 0.14, "isotope": "17O", "quadrupole_coupling_size_MHz": 5.82, "highest_NQR_line_MHz": 1.74}, "O2": {"Vzz_1e21_V_per_m2": 8.98, "asymmetry": 0.11, "isotope": "17O", "quadrupole_coupling_size_MHz": 5.56, "highest_NQR_line_MHz": 1.66}}}, "ground_state": {"method": "r²SCAN+U", "program": "dft", "energy_above_hull_meV_per_atom": 14, "magnetic_order": "antiferromagnetic"}, "notes_on_the_results": {"notes": ["The remaining notes are on the crystal's structure and ground state.", "The electrons with a U may settle in several states, and this is the lowest that a search found in this cell."]}, "run_times": {"this_property": ["r²SCAN+U single point with electric field gradients (42 atoms, 108 k-points, spin-polarised): 82 s on 16 vCPUs (AMD EPYC)."]}}